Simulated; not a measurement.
{"material": "P6₃/mmc AuSn(10-10) on I4/mmm Pt₂Si(101)", "family": "joints between two conductors", "design": {"substrate": "Pt2Si", "film": "AuSn", "fit": 1}, "method": "One abrupt interface between two stoichiometric slabs in vacuum, at 0 K, with the film strained to the substrate. Indices are on the axes of each space group's standard setting. Each crystal was relaxed beforehand in r²SCAN+rVV10 in VASP. The learned potential PET-MAD ranked its faces and endings, and with D3 chose the arrangement, and but for magnetic metals and some other magnets set the film's thinning and inner displacements and each slab's far face, which DFT holds as they are. r²SCAN+rVV10 in our DFT code (PAW, 480 eV, dipole correction) relaxed up to 6 Å on each side of the interface, and the same atoms of each slab alone, for up to three pairs of endings. The values are those of the pair with the highest work of separation less the cost of its two cuts, which is the potential's less what the bare slabs gain in DFT.", "check_against_measurements": {"summary": "The works were compared with published values for 30 pairs. The 6 pairs of solid elements, whose values rest on estimated surface energies, were 0.27 J/m² off (root mean square), but the 24 of a metal on a carbide, nitride or boride, mostly measured as liquid drops and then raised by 28% (the median by which the solid metals' calculated surface energies exceed their liquids' measured surface tensions), were 1.3 J/m² too high on average, and their differences hardly beat predicting none (1.15 against 1.26 J/m²). The work functions of 41 faces, nearly all of elements, were 0.31 eV off, and 0.11 eV too low on average. Works between other compounds, and the distance, are unchecked. About a fifth of the library was added after this comparison: most of its magnets, ordered alloys and semimetals, every crystal of over 24 atoms, and those with Pr, Nd or a noble gas.", "properties": {"work of separation": {"bar": "missed, with an error in a change of 1.18 J/m², against a bar of 0.45 and 1.44 for predicting no change", "least_change_taken_as_resolved": "1.45 J/m²"}, "contact potential": {"bar": "missed, with an error in a change of 0.41 eV, against a bar of 0.30 and 0.82 for predicting no change", "least_change_taken_as_resolved": "0.45 eV"}}}, "warnings": ["Nothing tests how far the two crystals would react in time, or whether this interface could be grown. Other faces, endings or oxygen contents can give very different values."], "caution": "Some of these results are doubtful; see the notes after them.", "substrate": {"formula": "Pt2Si", "space_group": "I4/mmm", "lattice_lengths_A": [3.938, 3.938, 5.954], "face": "(101)", "cells_in_the_ending": 1, "outer_planes_before_relaxing": "Pt, Si at 0.8 Å, Pt at 1.6 Å", "on_the_relaxed_bare_face": "each element's outermost atom lies at a depth of 0.0 Å for Pt and 0.5 Å for Si", "bare_work_function_eV": 5.03}, "film": {"formula": "AuSn", "space_group": "P6_3/mmc", "lattice_lengths_A": [4.334, 4.334, 5.586], "face": "(10-10)", "cells_in_the_ending": 1, "outer_planes_before_relaxing": "Sn, Au₂ at 1.3 Å, Sn at 2.5 Å", "on_the_relaxed_bare_face": "each element's outermost atom lies at a depth of 0.0 Å for Sn and 1.2 Å for Au", "note": "The lattice lengths are the unstrained crystal's, and the bare levels the strained film's.", "bare_work_function_eV": 4.35}, "fit": "4 cells of AuSn(10-10) on 7 of Pt₂Si(101), with [1-213] along [10-1], in 98.4 Å² and 148 atoms; the film is strained by +1.0% and +0.6% in the plane and −1.1% along its normal", "values": {"work_of_separation_J_per_m2": 1.69, "shortest_distance_across_A": 2.5, "contact_potential_eV": -0.68}, "standard_errors": {}, "definitions": {"work_of_separation_J_per_m2": "The energy to part the interface into two relaxed slabs, with the film still strained.", "shortest_distance_across_A": "The shortest distance between an atom of the substrate and one of the film.", "contact_potential_eV": "The film's work function less the substrate's, on the bare faces that join."}, "search": ["the learned potential PET-MAD, with D3's dispersion, relaxed 32 placings, and has a work of separation of 1.91 J/m² for this one", "Pt₂Si ends, before relaxing and in one cell of its face, in Pt, Si at 0.8 Å, Pt at 1.6 Å", "AuSn ends, before relaxing and in one cell of its face, in Sn, Au₂ at 1.3 Å, Sn at 2.5 Å"], "other_endings": [], "bonding": "shortest distance across 2.50 Å (Au–Si, the film's atom first); contacts within 1.17 times their covalent radii and 0.7 Å of both atoms' shortest: Au–Si 1.0 per nm² at 2.50 Å, Sn–Pt 8.1 per nm² at 2.56–2.88 Å, Au–Pt 9.1 per nm² at 2.78–3.08 Å, Sn–Si 1.0 per nm² at 2.90 Å", "structure": {"cell_A": [[0.0, 7.139, 0.0], [-13.783, 3.569, 0.0], [0.0, 0.0, 40.32]], "symbols": "Pt Si Pt Pt Si Pt Pt Si Pt Pt Si Pt Pt Si Pt Pt Si Pt Pt Si Pt Pt Si Pt Pt Si Pt Pt Si Pt Pt Si Pt Pt Si Pt Pt Si Pt Pt Si Pt Pt Si Pt Pt Si Pt Pt Si Pt Pt Si Pt Pt Si Pt Pt Si Pt Pt Si Pt Pt Si Pt Pt Si Pt Pt Si Pt Pt Si Pt Pt Si Pt Pt Si Pt Pt Si Pt Sn Au Au Sn Sn Au Au Sn Sn Au Au Sn Sn Au Au Sn Sn Au Au Sn Sn Au Au Sn Sn Au Au Sn Sn Au Au Sn Sn Au Au Sn Sn Au Au Sn Sn Au Au Sn Sn Au Au Sn Sn Au Au Sn Sn Au Au Sn Sn Au Au Sn Sn Au Au Sn", "substrate_atoms": 84, "positions_from_the_learned_potential_A": [[-9.85, 8.72, 7.12], [-7.88, 7.52, 7.6], [-7.88, 2.79, 8.56], [-7.88, 7.56, 10.14], [-7.88, 2.77, 10.97], [-9.84, 8.69, 11.78], [-7.88, 2.64, 13.42], [-9.84, 8.56, 14.23], [-7.87, 7.32, 15.06], [-9.83, 8.51, 16.64], [-11.83, 7.34, 17.52], [-7.84, 2.53, 18.25], [-7.88, 5.16, 7.12], [-5.91, 3.95, 7.6], [-5.91, 6.36, 8.56], [-5.91, 3.99, 10.14], [-5.91, 6.34, 10.97], [-7.88, 5.12, 11.78], [-5.91, 6.21, 13.42], [-7.89, 4.99, 14.23], [-5.92, 3.77, 15.02], [-7.88, 4.95, 16.7], [-9.84, 3.76, 17.59], [-5.86, 6.14, 18.33], [-5.91, 1.59, 7.12], [-3.94, 7.52, 7.6], [-3.94, 2.79, 8.56], [-3.94, 7.56, 10.14], [-3.94, 2.77, 10.97], [-5.91, 1.55, 11.78], [-3.94, 2.64, 13.42], [-5.91, 8.55, 14.22], [-3.93, 7.35, 15.04], [-5.9, 8.5, 16.64], [-7.84, 7.29, 17.55], [-4.01, 2.55, 18.23], [-3.94, 5.16, 7.12], [-1.97, 3.95, 7.6], [-1.97, 6.36, 8.56], [-1.97, 3.99, 10.14], [-1.97, 6.34, 10.97], [-3.94, 5.12, 11.78], [-1.97, 6.21, 13.42], [-3.94, 4.99, 14.21], [-1.97, 3.77, 15.04], [-3.97, 4.96, 16.6], [-5.91, 3.79, 17.46], [-1.98, 6.12, 18.05], [-1.97, 1.59, 7.12], [-0.0, 0.38, 7.6], [-0.0, 2.79, 8.56], [-0.0, 0.42, 10.14], [-0.0, 2.77, 10.97], [-1.97, 1.55, 11.78], [-0.0, 2.64, 13.42], [-1.96, 1.42, 14.23], [-0.0, 0.2, 15.07], [-1.98, 1.41, 16.67], [-3.95, 7.33, 17.56], [-13.78, 6.1, 18.25], [-0.0, 5.16, 7.12], [-11.82, 7.52, 7.6], [-11.82, 9.93, 8.56], [-11.81, 7.56, 10.14], [-11.81, 9.91, 10.97], [-0.0, 5.12, 11.78], [-11.81, 9.78, 13.42], [-13.77, 8.56, 14.23], [-11.8, 7.33, 15.04], [-13.75, 8.51, 16.65], [-1.99, 3.74, 17.51], [-11.76, 9.65, 18.31], [-11.82, 5.16, 7.12], [-9.85, 3.95, 7.6], [-9.85, 6.36, 8.56], [-9.85, 3.99, 10.14], [-9.85, 6.34, 10.97], [-11.81, 5.12, 11.78], [-9.84, 6.21, 13.42], [-11.81, 4.99, 14.24], [-9.84, 3.76, 15.07], [-11.81, 4.93, 16.67], [-13.76, 3.74, 17.58], [-9.86, 6.13, 18.26], [-5.13, 7.51, 33.2], [-5.99, 5.05, 32.07], [-7.72, 7.29, 32.08], [-10.3, 7.06, 31.01], [-6.87, 6.17, 29.59], [-4.28, 6.39, 28.47], [-6.0, 8.62, 28.47], [-8.59, 8.4, 27.25], [-5.14, 7.5, 25.98], [-6.09, 5.05, 24.79], [-7.63, 7.38, 24.77], [-10.14, 6.87, 23.69], [-6.97, 6.5, 22.18], [-4.38, 6.57, 21.31], [-6.06, 8.38, 20.08], [-9.67, 8.54, 19.86], [-8.58, 4.83, 33.2], [-9.44, 9.51, 32.07], [-11.17, 4.62, 32.08], [-13.75, 4.39, 31.01], [-10.31, 3.49, 29.59], [-7.73, 3.71, 28.47], [-9.45, 5.94, 28.47], [-12.04, 5.72, 27.25], [-8.59, 4.83, 25.98], [-9.47, 9.49, 24.82], [-11.19, 4.59, 24.83], [-13.75, 4.35, 23.68], [-10.24, 3.52, 22.36], [-7.77, 3.35, 21.0], [-9.32, 5.88, 21.05], [-11.94, 5.67, 20.15], [-12.03, 9.3, 33.2], [-12.88, 6.83, 32.07], [-0.83, 5.51, 32.08], [-3.41, 5.28, 31.01], [-13.76, 7.95, 29.59], [-11.17, 8.17, 28.47], [-12.89, 10.4, 28.47], [-1.7, 6.61, 27.25], [-12.04, 9.29, 25.98], [-12.88, 6.89, 24.8], [-0.93, 5.48, 24.77], [-3.54, 5.44, 23.64], [-0.42, 4.44, 22.26], [-11.56, 8.01, 21.76], [-12.72, 10.36, 20.98], [-1.76, 6.55, 20.56], [-1.69, 3.05, 33.2], [-2.55, 7.72, 32.07], [-4.28, 2.83, 32.08], [-6.86, 2.6, 31.01], [-3.42, 1.7, 29.59], [-0.84, 1.93, 28.47], [-2.56, 4.16, 28.47], [-5.15, 3.93, 27.25], [-1.7, 3.04, 25.98], [-2.6, 0.68, 24.83], [-4.31, 2.87, 24.59], [-6.95, 2.69, 23.5], [-3.55, 1.98, 22.02], [-0.79, 1.86, 21.32], [-2.25, 3.77, 20.02], [-5.22, 4.14, 20.22]], "relaxed_positions_A": [[-9.85, 8.72, 7.12], [-7.88, 7.52, 7.6], [-7.88, 2.79, 8.56], [-7.88, 7.56, 10.14], [-7.88, 2.77, 10.97], [-9.84, 8.69, 11.78], [-7.88, 2.64, 13.42], [-9.84, 8.56, 14.23], [-7.88, 7.32, 15.06], [-9.83, 8.48, 16.67], [-11.82, 7.28, 17.52], [-7.82, 2.5, 18.29], [-7.88, 5.16, 7.12], [-5.91, 3.95, 7.6], [-5.91, 6.36, 8.56], [-5.91, 3.99, 10.14], [-5.91, 6.34, 10.97], [-7.88, 5.12, 11.78], [-5.91, 6.21, 13.42], [-7.9, 4.98, 14.24], [-5.92, 3.77, 15.02], [-7.9, 4.93, 16.71], [-9.84, 3.69, 17.61], [-5.88, 6.13, 18.31], [-5.91, 1.59, 7.12], [-3.94, 7.52, 7.6], [-3.94, 2.79, 8.56], [-3.94, 7.56, 10.14], [-3.94, 2.77, 10.97], [-5.91, 1.55, 11.78], [-3.94, 2.64, 13.42], [-5.91, 8.55, 14.23], [-3.94, 7.35, 15.05], [-5.92, 8.49, 16.65], [-7.86, 7.26, 17.56], [-4.03, 2.55, 18.24], [-3.94, 5.16, 7.12], [-1.97, 3.95, 7.6], [-1.97, 6.36, 8.56], [-1.97, 3.99, 10.14], [-1.97, 6.34, 10.97], [-3.94, 5.12, 11.78], [-1.97, 6.21, 13.42], [-3.94, 4.99, 14.21], [-1.96, 3.78, 15.04], [-3.96, 4.95, 16.61], [-5.92, 3.79, 17.44], [-1.97, 6.12, 18.08], [-1.97, 1.59, 7.12], [-0.0, 0.38, 7.6], [-0.0, 2.79, 8.56], [-0.0, 0.42, 10.14], [-0.0, 2.77, 10.97], [-1.97, 1.55, 11.78], [0.0, 2.64, 13.42], [-1.97, 1.42, 14.24], [0.0, 0.2, 15.08], [-1.99, 1.39, 16.67], [-3.95, 7.32, 17.58], [-13.79, 6.07, 18.23], [-0.0, 5.16, 7.12], [-11.82, 7.52, 7.6], [-11.82, 9.93, 8.56], [-11.81, 7.56, 10.14], [-11.81, 9.91, 10.97], [0.0, 5.12, 11.78], [-11.81, 9.78, 13.42], [-13.76, 8.56, 14.24], [-11.8, 7.32, 15.05], [-13.75, 8.5, 16.67], [-2.0, 3.73, 17.49], [-11.75, 9.57, 18.39], [-11.82, 5.16, 7.12], [-9.85, 3.95, 7.6], [-9.85, 6.36, 8.56], [-9.85, 3.99, 10.14], [-9.85, 6.34, 10.97], [-11.81, 5.12, 11.78], [-9.84, 6.21, 13.42], [-11.81, 4.98, 14.25], [-9.84, 3.75, 15.07], [-11.8, 4.88, 16.69], [-13.74, 3.71, 17.62], [-9.87, 6.08, 18.33], [-5.18, 7.49, 33.25], [-6.03, 5.03, 32.12], [-7.76, 7.28, 32.13], [-10.35, 7.05, 31.06], [-6.91, 6.15, 29.64], [-4.32, 6.37, 28.52], [-6.05, 8.6, 28.52], [-8.63, 8.38, 27.3], [-5.19, 7.49, 26.03], [-6.15, 5.02, 24.8], [-7.69, 7.36, 24.82], [-10.23, 6.88, 23.74], [-7.01, 6.54, 22.21], [-4.38, 6.58, 21.48], [-5.92, 8.41, 20.09], [-9.59, 8.47, 19.89], [-8.62, 4.82, 33.25], [-9.48, 9.49, 32.12], [-11.21, 4.6, 32.13], [-13.79, 4.37, 31.06], [-10.36, 3.47, 29.64], [-7.77, 3.69, 28.52], [-9.49, 5.92, 28.52], [-12.08, 5.7, 27.3], [-8.63, 4.81, 26.03], [-9.5, 9.49, 24.87], [-11.23, 4.57, 24.87], [-13.78, 4.34, 23.75], [-10.29, 3.5, 22.39], [-7.77, 3.37, 21.02], [-9.4, 5.86, 21.16], [-12.0, 5.72, 20.16], [-12.07, 9.28, 33.25], [-12.93, 6.81, 32.12], [-0.87, 5.49, 32.13], [-3.46, 5.26, 31.06], [-13.8, 7.93, 29.64], [-11.22, 8.15, 28.52], [-12.94, 10.39, 28.52], [-1.74, 6.59, 27.3], [-12.08, 9.27, 26.03], [-12.93, 6.87, 24.85], [-0.96, 5.47, 24.8], [-3.56, 5.36, 23.72], [-0.38, 4.41, 22.3], [-11.54, 8.06, 21.72], [-12.77, 10.38, 20.98], [-1.81, 6.52, 20.61], [-1.73, 3.03, 33.25], [-2.59, 7.71, 32.12], [-4.32, 2.81, 32.13], [-6.9, 2.58, 31.06], [-3.46, 1.69, 29.64], [-0.88, 1.91, 28.52], [-2.6, 4.14, 28.52], [-5.19, 3.92, 27.3], [-1.74, 3.03, 26.03], [-2.63, 0.65, 24.89], [-4.36, 2.82, 24.69], [-6.99, 2.66, 23.51], [-3.64, 2.06, 22.03], [-0.84, 1.84, 21.44], [-2.2, 3.71, 19.99], [-5.22, 4.21, 20.23]], "largest_force_eV_per_A": 0.025}, "notes_on_the_results": {"warnings": ["The joined cell has rearranged, moving an atom of Au in AuSn by 1.3 Å, and another search could end elsewhere."]}, "run_times": ["structure search with the learned potential PET-MAD and D3 (148 atoms): 387 s on 16 vCPUs (AMD EPYC).", "r²SCAN+rVV10 relaxation of a slab in our DFT code, 3 runs (64 to 148 atoms): 58 to 301 s each on 16 vCPUs (AMD EPYC).", "r²SCAN+rVV10 single point of a slab in our DFT code, 3 runs (64 to 148 atoms): 83 to 430 s each on 16 vCPUs (AMD EPYC)."]}